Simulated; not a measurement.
{"material": "A free film of monoclinic (P2₁/c) Hf0.5Zr0.5O2 with (010) faces, 6 layers of cations thick, at its crystal's own lattice, with 1 × (H2O taken up) on each face of the cell", "series": ["A free film of Hf0.5Zr0.5O2 with faces that come from the fluorite cube's {100}, 6 layers of cations thick, at its crystal's own lattice, with 1 × (H2O taken up) on each face of the cell. What changes is the phase and its face.", "A free film of monoclinic (P2₁/c) Hf0.5Zr0.5O2 with (010) faces, 6 layers of cations thick, at its crystal's own lattice, with both faces ended alike. What changes is the ending.", "A free film of a compound in the phase monoclinic (P2₁/c) with (010) faces, 6 layers of cations thick, at its crystal's own lattice, with 1 × (H2O taken up) on each face of the cell. What changes is the compound.", "A free film of monoclinic (P2₁/c) Hf0.5Zr0.5O2 with (010) faces, 6 layers of cations thick, at its crystal's own lattice, with n × (H2O taken up) on each face of the cell. What changes is the number n."], "method": "Plane-wave PAW DFT in VASP 6.6.1, with static nuclei and a 600 eV cutoff, on a neutral periodic film of Zr6Hf6O26H4 with 14 Å of vacuum and a dipole correction. It was cut from the crystal's r²SCAN+rVV10 structure (indexed on a cell of 5.107, 5.209 and 5.268 Å at 90.0°, 99.2° and 90.0°), with a face of 5.107 × 5.268 Å at 80.8°. Hf and Zr fill alternate planes, which cross the film. Energies are on a 2×2 k-mesh that is shifted off Γ. Levels are on a 2×2 one with Γ, which can miss a band's edge, and so are HSE06's energies, as differences from r²SCAN+rVV10's. One-shot HSE06 is HSE06's energy and levels on r²SCAN+rVV10's orbitals, without self-consistency. There is no vibrational energy, substrate or electrode. The learned potential PET-MAD, with an electrostatic term of ours, relaxed 906 arrangements of a face on 1 cut of the crystal, with the inside held, and then 48 whole films. It also relaxed 1 start made from the forms that like films take at another thickness or strain, in a smaller cell or in a like compound, or from its own with Hf and Zr exchanged. With steps from PET-MAD, r²SCAN+rVV10 relaxed 3 structures, and this is the lowest that keeps the phase. The others ended +0.01 and +0.05 eV from it. No larger cell was searched, and no other phase unless this film or a like one fell into it. Every atom was free, with no symmetry. The other functionals' values are single points on that structure and on its crystal's. By our own marks, a film keeps its phase if at most a twentieth of its middle layers' bonds break, as few are new, and as vectors they lie within 0.42 Å of the crystal's on average. A bond that moves by over 1.2 Å counts as broken.", "known_errors": ["r²SCAN+rVV10's adsorption energies of water, with no vibrations, against 10 heats measured on oxides' powders: 39% off on average (our mark is 25%), and 10 are too large in size; the changes between them are 59% off (mark 50%), and 26 of 33 go the right way. This missed our marks.", "r²SCAN+rVV10's adsorption energies of water and ammonia, with no vibrations, against 6 from thermal desorption off single faces of TiO2 and MgO: 24% off on average (our mark is 25%), and 5 are too large in size; the changes between them are 40% off (mark 50%), and 6 of 6 go the right way. This met our marks.", "r²SCAN+rVV10's surface energies with water, against 7 measured on powders: 62% off on average (our mark is 25%), and 0 are too large in size; the changes between them are 92% off (mark 50%), and 13 of 17 go the right way. This missed our marks.", "The crystals' ionisation energies in HSE06, one-shot or self-consistent, against 9 from photoemission on oxides and GaN: 7% off on average (our mark is 10%), and 3 are too large in size; the changes between them are 71% off (mark 50%), and 24 of 27 go the right way. This missed our marks.", "A search with twice the effort, from another seed, found a lower form, by over 0.02 J/m², in 3 of 34 films with an ending or moved ions that keep their phase. The largest gain was 0.09 J/m², or 8% of their mean surface energy.", "The records give the forms so found, but a film with no such start may have missed as much.", "With hydrogen on the faces, the levels depend on which of several nearly tied arrangements is lowest. In 33 of our first 94 watered films with several forms, those within 0.1 eV of each other differed by over 0.5 eV in the vacuum's step, and by up to 1.9 eV, or 30% of an ionisation energy.", "In PBEsol, Quantum ESPRESSO's energies for each area differ from VASP's by 1.1% on average, in 82 of our bare films.", "On average over the 306 of our bare Hf0.5Zr0.5O2 films that had both, one-shot HSE06 differs from self-consistent HSE06 by 0.2% in the energy for each area, +0.05 eV (+0.6%) in the ionisation energy and +0.13 eV (+2.4%) in the gap."], "thickness_at_the_crystal's_density_nm": 1.56, "r²SCAN+rVV10_phase": "Of the 42 bonds that its middle has as cut, it has broken 0, and it has made 0 new. As vectors they lie 0.03 Å from the crystal's. The coordination there is 6.8. So it keeps its phase.", "energies": {"about": "The film's energy over that of its crystal and the gases, for the area of its two faces, so it's their mean. The cell takes up 2 H2O, as free molecules at 0 K.", "surface_energy_J_per_m2": {"r²SCAN+rVV10": 0.79, "r²SCAN": 0.649, "PBEsol": 0.597, "LDA": 0.574, "one-shot HSE06": 0.642, "HSE06": 0.638, "spread_as_percent_of_the_main_value": 27}, "the_compound's_usual_phase": "monoclinic (P2₁/c)", "the_film's_energy_over_that_phase's_crystal_and_the_gases_meV_per_cation": {"r²SCAN+rVV10": 218.3, "r²SCAN": 179.4, "PBEsol": 164.8, "LDA": 158.5, "one-shot HSE06": 177.4, "HSE06": 176.3}, "coverage": "3.76 × (H2O taken up) per nm²", "energy_of_the_change_from_the_bare_film_eV": {"for": "each (H2O taken up)", "r²SCAN+rVV10": -1.488, "r²SCAN": -1.352, "PBEsol": -1.325, "LDA": -1.78, "one-shot HSE06": -1.183, "HSE06": -1.189, "methods_agree_on_the_sign": "yes"}}, "r²SCAN+rVV10_stress": {"about": "The film's stress beyond its crystal's, as the mean of its two faces. It's positive where a face would shrink, and x is along the cell's first axis.", "surface_stress_N_per_m": {"xx": 0.26, "yy": 1.43, "xy": -1.38}}, "levels_eV": {"the_top's_vacuum_over_the_bottom's": {"r²SCAN+rVV10": 0.23, "r²SCAN": 0.23, "PBEsol": 0.23, "LDA": 0.22, "HSE06": 0.23}, "about_the_edges": "Against the vacuum beside each face. The film's own edges are its last filled and first empty levels, wherever in the film they lie. The crystal's edges are those of the bulk, placed by the mean potential at the middle layers' cations, so they leave out surface states and confinement.", "the_film's_own_edges": {"r²SCAN+rVV10": {"top": {"ionisation_energy": 7.11, "electron_affinity": 2.67}, "bottom": {"ionisation_energy": 6.88, "electron_affinity": 2.44}, "gap": 4.44}, "one-shot HSE06": {"top": {"ionisation_energy": 7.87, "electron_affinity": 2.22}, "bottom": {"ionisation_energy": 7.64, "electron_affinity": 1.99}, "gap": 5.65}, "HSE06": {"top": {"ionisation_energy": 7.85, "electron_affinity": 2.31}, "bottom": {"ionisation_energy": 7.62, "electron_affinity": 2.08}, "gap": 5.54}}, "the_crystal's_edges": {"r²SCAN+rVV10": {"top": {"ionisation_energy": 7.09, "electron_affinity": 2.83}, "bottom": {"ionisation_energy": 6.87, "electron_affinity": 2.6}, "gap": 4.27}, "one-shot HSE06": {"top": {"ionisation_energy": 7.82, "electron_affinity": 2.38}, "bottom": {"ionisation_energy": 7.6, "electron_affinity": 2.15}, "gap": 5.45}, "HSE06": {"top": {"ionisation_energy": 7.82, "electron_affinity": 2.47}, "bottom": {"ionisation_energy": 7.59, "electron_affinity": 2.24}, "gap": 5.35}}, "change_in_the_crystal's_ionisation_energy_from_the_bare_film_as_the_faces'_mean": {"r²SCAN+rVV10": -1.18, "one-shot HSE06": -1.18, "HSE06": -1.2, "methods_agree_on_the_sign": "yes"}}, "r²SCAN+rVV10_structure": {"about": "Coordinations are Hoppe's effective ones, with their weighted bond lengths. An anion's charge is Bader's, with its hydrogens'. A face's anions are those down to 1.2 Å under its outer layer of cations.", "space_group_within_0.05_A": "P1", "its_cut_leaves_two_like_faces": true, "the_crystal": {"coordination": 6.7, "bond_A": 2.134, "bader_charge_e": 2.66, "anions": ["4 O on 3 cations at 2.09 Å, -1.31 e", "4 O on 4 cations at 2.20 Å, -1.36 e"]}, "layers_of_cations_from_the_top": {"coordination": [6.2, 6.7, 6.8, 6.8, 6.7, 6.2], "bond_A": [2.117, 2.132, 2.135, 2.135, 2.132, 2.123], "bader_charge_e": [2.64, 2.66, 2.66, 2.66, 2.66, 2.65]}, "spacings_between_them_A": [2.604, 2.612, 2.601, 2.612, 2.605], "their_changes_from_the_crystal's_percent": [0.0, 0.3, -0.1, 0.3, 0.0], "each_face's_anions_and_any_foreign_ones_inside": {"top": ["1 O on 2 cations at 2.01 Å, -1.26 e", "1 O on 3 cations at 2.15 Å, -1.33 e", "2 OH on 2 cations at 2.15 Å, -0.68 e"], "bottom": ["1 O on 2 cations at 2.03 Å, -1.26 e", "1 O on 3 cations at 2.13 Å, -1.32 e", "2 OH on 2 cations at 2.16 Å, -0.68 e"]}, "cell_A": [[5.107, 0.0, 0.0], [0.842, 5.201, 0.0], [0.0, 0.0, 30.9]], "fractional_positions": {"H": "0.6723 0.8423 0.7731; 0.1624 0.2521 0.7608; 0.1583 0.7823 0.2566; 0.5094 0.5551 0.2269", "O": "0.5494 0.9681 0.7579; 0.4435 0.4803 0.7506; 0.0487 0.1407 0.7479; 0.9148 0.8190 0.6937; 0.4436 0.0280 0.6738; 0.4466 0.5340 0.6709; 0.9245 0.3333 0.6597; 0.0731 0.6663 0.6047; 0.5526 0.9818 0.5922; 0.5552 0.4861 0.5871; 0.0775 0.1640 0.5731; 0.9290 0.8335 0.5207; 0.4468 0.5226 0.5061; 0.4481 0.0183 0.5045; 0.9233 0.3359 0.4886; 0.0716 0.6656 0.4360; 0.5546 0.9822 0.4234; 0.5515 0.4864 0.4186; 0.0773 0.1632 0.4047; 0.9293 0.8325 0.3499; 0.4494 0.0286 0.3392; 0.4423 0.5275 0.3369; 0.9115 0.3273 0.3163; 0.0411 0.6549 0.2622; 0.4278 0.9665 0.2603; 0.5631 0.4618 0.2531", "Hf": "0.2828 0.7960 0.7192; 0.7306 0.7114 0.6390; 0.2810 0.7926 0.5541; 0.7239 0.7105 0.4700; 0.2736 0.7948 0.3857; 0.6925 0.7258 0.2989", "Zr": "0.6909 0.2317 0.7127; 0.2726 0.2950 0.6245; 0.7247 0.2107 0.5403; 0.2796 0.2927 0.4561; 0.7301 0.2123 0.3713; 0.2800 0.2935 0.2895"}}, "run_times": ["a crystal's r²SCAN+rVV10 relaxation in VASP, with steps from PET-MAD (12 atoms): 255 s on 16 vCPUs (AMD EPYC).", "a search of the faces with the learned potential PET-MAD, 5 runs (36 to 42 atoms): 128 to 451 s each on 16 vCPUs (AMD EPYC, Intel Xeon).", "a film's r²SCAN+rVV10 relaxation in VASP, with steps from PET-MAD, 4 runs (36 to 42 atoms): 465 to 650 s each on 16 vCPUs (AMD EPYC).", "relaxations with the learned potential PET-MAD, 4 runs (36 to 42 atoms): 21 to 32 s each on 8 vCPUs (AMD EPYC, Intel Xeon).", "a film's single points in VASP, in r²SCAN+rVV10, r²SCAN, PBEsol and the LDA, with Bader's charges by critic2, 2 runs (36 to 42 atoms): 613 to 838 s each on 16 vCPUs (AMD EPYC, Intel Xeon).", "a film's one-shot HSE06 single point in VASP, after one in r²SCAN+rVV10, 2 runs (36 to 42 atoms): 365 to 461 s each on 16 vCPUs (AMD EPYC).", "a film's HSE06 single point in VASP, after one in r²SCAN+rVV10, 2 runs (36 to 42 atoms): 1,974 to 3,233 s each on 32 vCPUs (AMD EPYC).", "a crystal's single points in VASP, in r²SCAN+rVV10, r²SCAN, PBEsol and the LDA, with Bader's charges by critic2 (12 atoms): 145 s on 8 vCPUs (Intel Xeon).", "a crystal's one-shot HSE06 single point in VASP, after one in r²SCAN+rVV10, 2 runs (12 atoms): 94 to 210 s each on 8 vCPUs (AMD EPYC, Intel Xeon).", "a crystal's HSE06 single point in VASP, after one in r²SCAN+rVV10 (12 atoms): 1,157 s on 16 vCPUs (AMD EPYC).", "a crystal's single points in VASP, in r²SCAN+rVV10, r²SCAN, PBEsol and the LDA, with Bader's charges by critic2 (12 atoms): 322 s on 16 vCPUs (AMD EPYC).", "a crystal's HSE06 single point in VASP, after one in r²SCAN+rVV10 (12 atoms): 929 s on 32 vCPUs (AMD EPYC).", "a molecule's r²SCAN+rVV10 relaxation in VASP, and its single points in the other functionals (3 atoms): 457 s on 16 vCPUs (AMD EPYC)."]}